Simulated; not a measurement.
{"formula": "Sc7Pd2Se2", "space_group": "Imm2", "property": "Bader charges", "method": {"name": "r²SCAN, with Bader's analysis of the density", "program": "our DFT code", "known_error": "In our tests on over 100 crystals, our DFT code's and VASP's mean charges of an element differed by 0.01 e in the median, and by about 0.3 e at most, in perchlorates, where our DFT code's match a calculation with all the electrons."}, "notes": ["Sites are numbered by element in the order of the structure's list, and are given only where an element's atoms differ by 0.05 e or more.", "A Bader charge is not an oxidation state: in a salt it's usually smaller, and in an alloy it also counts how the atoms share the space.", "Our own script averages the atoms' charges, and gives any maximum of the density on a bond between two like atoms of a non-metal or metalloid to those atoms.", "Electrons between the atoms, as in an electride, count as an atom's unless the density has a maximum there."], "structure": {"cell": {"a": 3.669, "b": 14.144, "c": 8.776}, "sites": [["Sc", "2a", 0, 0, 0], ["Sc", "4d", 0, 0.1206, 0.4053], ["Sc", "4d", 0, 0.3198, 0.6203], ["Sc", "4d", 0, 0.3645, 0.2527], ["Pd", "4d", 0, 0.238, 0.9253], ["Se", "2a", 0, 0, 0.6548], ["Se", "2b", 0, 0.5, 0.754]], "relaxed_in": "r²SCAN", "starting_structure": "a calculated one, made by putting other elements into a structure from the Materials Project or the Crystallography Open Database and relaxing it with the learned potential PET-OMat"}, "values": {"mean_charges_e": {"Sc": 1.31, "Pd": -2.9, "Se": -1.69}, "charges_of_unlike_sites_e": {"Sc1": 1.11, "Sc2": 1.4, "Sc3": 1.32, "Sc4": 1.31, "Se1": -1.64, "Se2": -1.73}, "mean_basin_volumes_Å3": {"Sc": 13.9, "Pd": 35.5, "Se": 29.6}}, "ground_state": {"method": "r²SCAN", "program": "our DFT code", "energy_above_hull_meV_per_atom": 10, "magnetic_order": "none"}, "run_times": {"this_property": ["Our DFT code, r²SCAN single point with Bader charges (11 atoms, 432 k-points): 16 s on 16 vCPUs (AMD EPYC)."]}}